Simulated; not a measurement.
{"formula": "Ba2Au3Sn4Sb", "space_group": "P-4m2", "property": "plasma frequency and Fermi velocity", "method": {"name": "r²SCAN", "program": "The DFT code and BoltzTraP2 26.3.1", "known_error": "In our tests on 28 metals, its plasma frequencies missed the measured ones by 13% in the median and were mostly too high, most of all in the magnets Fe and FeSn, at 1.7 and 2.6 times the measured."}, "notes": ["BoltzTraP2 interpolated the bands from 3402 irreducible k-points. The sums over the Fermi surface are at 300 K, without spin–orbit coupling. The plasma frequency is Drude's, unscreened. All electrons are taken to have one mean free path λ, which isn't calculated. Correlations that make electrons heavier are left out.", "The remaining notes are on the crystal's structure and ground state.", "r²SCAN puts grey tin, the reference for Sn, about 0.1 eV per atom too far below white tin, the metal (against the real difference in Mehl et al., arXiv:2010.07168). So a metal's formation energy can be about 0.1 eV too high for each Sn atom, as our fit to measured intermetallics also finds, with a wide scatter. That changes its energy above the hull only where elemental Sn is a competing phase."], "structure": {"cell": {"a": 4.996, "c": 11.101}, "sites": [["Ba", "2g", 0, 0.5, 0.2514], ["Au", "1a", 0, 0, 0], ["Au", "2g", 0, 0.5, 0.6185], ["Sn", "1c", 0.5, 0.5, 0.5], ["Sn", "1d", 0, 0, 0.5], ["Sn", "2g", 0, 0.5, 0.8633], ["Sb", "1b", 0.5, 0.5, 0]], "relaxed_in": "r²SCAN", "starting_structure": "a calculated one from the Alexandria database"}, "values": {"plasma_frequency_eV": 3.44, "rms_fermi_velocity_1e5_m_per_s": 6.5, "resistivity_times_mean_free_path_1e-16_ohm_m2": 29.3, "lowest_plasma_frequency_eV": 1.71, "highest_plasma_frequency_eV": 4.04, "resistivity_times_mean_free_path_along_best_axis_1e-16_ohm_m2": 21.7, "resistivity_times_mean_free_path_along_worst_axis_1e-16_ohm_m2": 97.4}, "ground_state": {"method": "r²SCAN", "program": "dft", "energy_above_hull_meV_per_atom": 75, "magnetic_order": "none"}, "notes_on_the_results": {"notes": ["The plasma frequency is 4.04 eV in the ab plane and 1.71 along c, with a root mean square of 3.44. On their own k-mesh, these sums have 0.30 states per eV and atom at the Fermi level.", "The resistivity times λ is 21.7 × 10⁻¹⁶ Ω m² in the ab plane and 97.4 along c, with a harmonic mean of 29.3."]}, "run_times": {"this_property": ["r²SCAN single point with band energies (10 atoms, 192 k-points, bands at 40 k-points): 45 s on 4 vCPUs (Intel Xeon).", "r²SCAN single point with band energies, 12 runs (10 atoms, 192 k-points): from 11 s (bands at 84 k-points) to 3.5 min (bands at 1,134 k-points) on 16 vCPUs, summing to 12 min.", "BoltzTraP2, band interpolation and Boltzmann transport, 5 runs (10 atoms): from 3 s (4 bands, 40 irreducible k-points) to 11 s (5 bands, 1,260 irreducible k-points) on 4 vCPUs (AMD EPYC), summing to 28 s.", "BoltzTraP2, band interpolation and Boltzmann transport (10 atoms, 5 bands, 3,402 irreducible k-points): 54 s on 32 vCPUs (AMD EPYC).", "Together these used 3.7 vCPU-hours."]}}